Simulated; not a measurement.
{"formula": "MgRh2Ga", "space_group": "P4/mmm", "property": "orbital make-up of the electronic states", "method": {"name": "r²SCAN, with Löwdin's projections of the states", "program": "our DFT code", "known_error": "In our tests on 61 crystals, our DFT code and VASP agreed within 0.05 eV on a centre and 1 point on a share nine times in ten, but another choice of orbitals often changes a share by 10 to 60% of itself, and typically moves a centre by 0.1 eV, or by 0.3 for an early metal's d and 0.7 for a metal's p."}, "notes": ["Our DFT code projects the states on free atoms' orbitals, made orthogonal by Löwdin's method, and our own script averages over energy, so counts and shares are approximate.", "A shell's centre is the mean energy of the middle 80% of its filled states, over all its element's atoms, and its marks are the means around their 10% and 90% points. Its count includes its share of the bonds, so a formally empty shell has one too.", "Energies are from the Fermi level, and states are counted down to −12 eV, or −17 for Ga 4s and Ga 4p. A shell may have gaps between its marks, so its centre is a mean and needn't be a level. Weight in a distant band can pull a mark far out, and the centre too.", "Densities of states are of both spins, and are converged to about 5%, except beside narrow peaks and in dips. Those at the Fermi level are averaged over about 0.1 eV, so beside a steep edge they take in its tail.", "The rest of the states lies in shells that aren't named, such as most elements' outer s, or in no orbital, as between the atoms. Most metals' empty p shells aren't projected on, so their neighbours' counts and shares take in part of that weight."], "values": {"filled_shells": {"Rh 4d": {"electrons_per_atom": 8.6, "centre_eV": -2.25, "lower_mark_eV": -4.2, "upper_mark_eV": -0.9}, "Ga 4s": {"electrons_per_atom": 1.1, "centre_eV": -7.25, "lower_mark_eV": -9.3, "upper_mark_eV": -3.2}, "Ga 4p": {"electrons_per_atom": 2.2, "centre_eV": -3.82, "lower_mark_eV": -7.2, "upper_mark_eV": -0.9}}, "states_at_the_fermi_level_per_eV_per_atom": 0.27, "mean_states_per_eV_per_atom_in_ranges_from_the_fermi_level": {"−1.5 to 0 eV": 1.06, "−0.3 to 0 eV": 0.3, "0 to 0.3 eV": 0.25, "0 to 1.5 eV": 0.25}, "shares_at_the_fermi_level_percent": {"Rh 4d": 69, "Ga 4p": 14, "Ga 4s": 2, "the rest": 15}, "states_at_the_fermi_level_per_eV_per_atom_of_its_element": {"Rh 4d": 0.37, "Ga 4s": 0.018, "Ga 4p": 0.15}}, "structure": {"cell": {"a": 3.035, "c": 6.103}, "sites": [["Mg", "1a", 0, 0, 0], ["Rh", "2h", 0.5, 0.5, 0.2658], ["Ga", "1b", 0, 0, 0.5]], "relaxed_in": "r²SCAN", "starting_structure": "a calculated one from the Open Quantum Materials Database"}, "ground_state": {"method": "r²SCAN", "program": "our DFT code", "energy_above_hull_meV_per_atom": 19, "magnetic_order": "none"}, "notes_on_the_results": {"notes": ["Within 1.5 eV of the Fermi level the density of states, per eV and atom and averaged over about 0.1 eV, is highest (1.80) at −1.25 eV. It stays above half of that from −2.43 to −0.68 eV, which reaches beyond those 1.5 eV. Within 1.5 eV of the Fermi level it is lowest (0.13) at +0.60 eV.", "The remaining notes are on the crystal's structure and ground state.", "The crystal lies 19 meV per atom above another structure of this formula, one from the Materials Project in space group Fm-3m."]}, "run_times": {"this_property": ["Our DFT code, r²SCAN single point with density of states (4 atoms, 864 k-points, 5,324-point k-mesh for the density of states): 11 s on 4 vCPUs (AMD EPYC)."]}}